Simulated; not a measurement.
{"formula": "Sr4OBr6", "space_group": "P6_3mc", "property": "Bader charges", "method": {"name": "r²SCAN+rVV10, with Bader's analysis of the density", "program": "our DFT code", "known_error": "In our tests on over 100 crystals, our DFT code's and VASP's mean charges of an element differed by 0.01 e in the median, and by about 0.3 e at most, in perchlorates, where our DFT code's match a calculation with all the electrons."}, "notes": ["A Bader charge is not an oxidation state: in a salt it's usually smaller, and in an alloy it also counts how the atoms share the space.", "Our own script averages the atoms' charges, and gives any maximum of the density on a bond between two like atoms of a non-metal or metalloid to those atoms.", "The remaining notes are on the crystal's structure and ground state.", "The gap of a halide in r²SCAN+rVV10 is typically 25 to 35% too narrow, by our tests."], "values": {"mean_charges_e": {"Sr": 1.59, "O": -1.5, "Br": -0.81}, "mean_basin_volumes_Å3": {"Sr": 18.8, "O": 17.0, "Br": 36.9}}, "structure": {"cell": {"a": 9.835, "c": 7.522}, "sites": [["Sr", "2b", "1/3", "2/3", 0], ["Sr", "6c", 0.2002, 0.7998, 0.4135], ["O", "2b", "1/3", "2/3", 0.3138], ["Br", "6c", 0.1372, 0.8628, 0.027], ["Br", "6c", 0.4665, 0.5335, 0.7096]], "relaxed_in": "r²SCAN+rVV10", "starting_structure": "a calculated one from the Materials Project"}, "ground_state": {"method": "r²SCAN+rVV10", "program": "our DFT code", "energy_above_hull_meV_per_atom": 0, "magnetic_order": "none"}, "run_times": {"this_property": ["Our DFT code, r²SCAN+rVV10 single point with Bader charges (22 atoms, 80 k-points): 20 s on 16 vCPUs (AMD EPYC)."]}}